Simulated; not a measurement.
{"material": "WSSe on ZrS₂", "family": "stacked monolayers of transition-metal dichalcogenides", "design": {"first": "ZrS2", "second": "WSSe"}, "what": "The band offsets of one monolayer on another. The barrier for an electron is the second sheet's conduction edge less the first's, and for a hole the first's valence edge less the second's. Where a sheet's two faces are of different elements, the one named last faces the other sheet. A polar sheet's free structure may be given either way up. No sheet's stability was tested. Structures are Cartesian, in Å.", "method": "Each free sheet is relaxed in r²SCAN+rVV10 within its structure type, after a rough relaxation in PBEsol. Its band edges against the vacuum are HSE06's, with r²SCAN's shift by spin–orbit coupling. A slightly strained common cell, relaxed in r²SCAN+rVV10, adds the dipole that joining makes. It stands for a twisted or incommensurate stack, on which the spacing and binding depend. The sheets' mixing of states and screening of each other are left out, as are excitons, and an alloy is one ordered cell. All is in VASP, without spin polarisation.", "check_against_measurements": {"summary": "Five measured barriers for electrons, all between dichalcogenides of Mo, W or Pt, were missed by 0.07 eV on average, and the difference between two that share a sheet by 0.13 eV, against 0.29 for predicting no change. Three are differences of excitons' energies that neglect their binding, so are probably too small (Baranowski 2017, Catanzaro 2023, Zhao 2024), one is converted from a valence offset (Li 2021, with Goryca 2019's gaps), and the only one from tunnelling spectra was missed by 0.26 eV (Zhang 2025). No polar sheet, no sheet of Zr, Hf or Pd, and no gap or binding energy was checked.", "properties": {"barrier for electrons": {"bar": "missed, with only five measured junctions and four independent changes, where it asks for six of each (their error in a change was 0.13 eV, against 0.29 for predicting none)", "least_change_taken_as_resolved": "0.3 eV"}}, "failed": {"barrier for holes": "an error in a change of 1.12 eV, against a bar of 0.35 and 1.07 for predicting no change, mostly through three doubtful measurements among nine"}}, "first": {"name": "ZrS2", "formula": "ZrS2", "structure_type": "octahedra, like CdI₂", "edges_against_the_facing_vacuum_eV": {"r2SCAN": {"valence": -6.782, "conduction": -5.244}, "HSE06": {"valence": -7.099, "conduction": -5.074}, "HSE06_with_spin_orbit_shift": {"valence": -7.056, "conduction": -5.076}}, "edges_in_this_cell's_zone": ["Γ", "M"], "gap_eV": 1.981, "least_direct_gap_eV": 2.562, "vacuum_rise_from_far_to_facing_side_eV": -0.0, "before_relaxing": {"symbols": ["S", "Zr", "S"], "cell": [[3.6751, 0.0, 0.0], [-1.83755, 3.18273, 0.0], [0.0, 0.0, 16.900193]], "positions": [[-0.0, 2.12182, 7.0], [0.0, 0.0, 8.450097], [1.83755, 1.06091, 9.900193]]}, "relaxed": {"symbols": ["S", "Zr", "S"], "cell": [[3.678316, 0.0, 0.0], [-1.839158, 3.185515, 0.0], [0.0, 0.0, 16.88292]], "positions": [[-0.0, 2.123677, 7.0], [-0.0, 0.0, 8.44146], [1.839158, 1.061838, 9.88292]]}}, "second": {"name": "WSSe", "formula": "WSeS", "structure_type": "trigonal prisms, like MoS₂", "edges_against_the_facing_vacuum_eV": {"r2SCAN": {"valence": -5.272, "conduction": -3.432}, "HSE06": {"valence": -5.459, "conduction": -3.272}, "HSE06_with_spin_orbit_shift": {"valence": -5.229, "conduction": -3.325}}, "edges_in_this_cell's_zone": ["K", "K"], "gap_eV": 1.904, "least_direct_gap_eV": 1.904, "vacuum_rise_from_far_to_facing_side_eV": -0.709, "before_relaxing": {"symbols": ["S", "W", "Se"], "cell": [[3.1702, 0.0, 0.0], [-1.5851, 2.745474, 0.0], [0.0, 0.0, 17.387262]], "positions": [[0.0, 1.830316, 7.0], [0.0, 0.0, 8.583144], [0.0, 1.830316, 10.387262]]}, "relaxed": {"symbols": ["S", "W", "Se"], "cell": [[3.237731, 0.0, 0.0], [-1.618866, 2.803957, 0.0], [0.0, 0.0, 17.230382]], "positions": [[-0.0, 1.869305, 7.0], [-0.0, 0.0, 8.529773], [-0.0, 1.869305, 10.230382]]}}, "alignment": "type II, with electrons in ZrS₂ and holes in WSSe, 0.28 eV apart", "barriers_from_first_into_second_eV": {"electron": 1.628, "hole": -1.705}, "stack": {"principal_strains": [[0.0082, 0.0082], [-0.008, -0.008]], "spacing_A": 3.423, "rigid_binding_meV_per_A2": 15.85, "rise_of_second_sheet_by_the_dipole_eV": -0.122, "before_relaxing": {"symbols": ["S", "Zr", "S", "S", "Zr", "S", "S", "Zr", "S", "S", "W", "Se", "S", "W", "Se", "S", "W", "Se", "S", "W", "Se"], "cell": [[6.423458, 0.0, 0.0], [-3.211729, 5.562878, 0.0], [0.0, 0.0, 23.452302]], "positions": [[2.141153, 3.708585, 7.0], [0.0, 3.708585, 8.44146], [1.070576, 1.854293, 9.88292], [2.141153, 0.0, 7.0], [0.0, 0.0, 8.44146], [-2.141153, 3.708585, 9.88292], [-1.070576, 1.854293, 7.0], [3.211729, 1.854293, 8.44146], [4.282305, -0.0, 9.88292], [0.31, 2.024292, 16.452302], [-1.295864, 2.951439, 14.922529], [0.31, 2.024292, 13.22192], [3.521729, 2.024292, 16.452302], [1.915865, 2.951439, 14.922529], [3.521729, 2.024292, 13.22192], [-1.295864, 4.805731, 16.452302], [0.31, 0.17, 14.922529], [-1.295864, 4.805731, 13.22192], [1.915865, 4.805731, 16.452302], [3.521729, 0.17, 14.922529], [1.915865, 4.805731, 13.22192]]}, "relaxed": {"symbols": ["S", "Zr", "S", "S", "Zr", "S", "S", "Zr", "S", "S", "W", "Se", "S", "W", "Se", "S", "W", "Se", "S", "W", "Se"], "cell": [[6.423458, 0.0, 0.0], [-3.211729, 5.562878, 0.0], [0.0, 0.0, 23.532676]], "positions": [[2.14066, 3.709563, 7.000565], [-0.000489, 3.708886, 8.427851], [1.073443, 1.853061, 9.856467], [2.140637, -0.001311, 7.0], [-2.1e-05, -0.000124, 8.428311], [4.281296, 3.708042, 9.861622], [-1.07097, 1.854298, 7.000919], [3.210822, 1.853741, 8.427149], [4.279415, 0.001366, 9.860234], [0.309518, 2.024632, 16.532676], [-1.297225, 2.95269, 14.993167], [0.306119, 2.025672, 13.28677], [3.521899, 2.024205, 16.532108], [1.916501, 2.950288, 14.993557], [3.521352, 2.023339, 13.278766], [-1.295102, 4.806447, 16.532097], [0.3109, 0.16976, 14.993496], [-1.293248, 4.80852, 13.280436], [1.916461, 4.805521, 16.532299], [3.523428, 0.170192, 14.992553], [1.918439, 4.802819, 13.282814]]}}, "run_times": ["r²SCAN+rVV10 relaxation of a free sheet in VASP, on 9×9 k-points (3 atoms): 298 s on 16 vCPUs (Intel Xeon).", "r²SCAN and HSE06 bands of a free sheet in VASP, on 12×12 k-points (3 atoms): 104 s on 16 vCPUs (Intel Xeon).", "r²SCAN bands of a free sheet with spin–orbit coupling in VASP, on 24×24 k-points (3 atoms): 201 s on 16 vCPUs (AMD EPYC).", "r²SCAN+rVV10 relaxation of a free sheet in VASP, on 10×10 k-points (3 atoms): 328 s on 16 vCPUs (Intel Xeon).", "r²SCAN and HSE06 bands of a free sheet in VASP, on 18×18 k-points (3 atoms): 591 s on 16 vCPUs (AMD EPYC).", "r²SCAN bands of a free sheet with spin–orbit coupling in VASP, on 36×36 k-points (3 atoms): 524 s on 16 vCPUs (AMD EPYC).", "r²SCAN+rVV10 search for the stack's spacing in VASP, on 4×4 k-points (21 atoms): 608 s on 16 vCPUs (AMD EPYC).", "r²SCAN+rVV10 relaxation of the stack in VASP, on 4×4 k-points (21 atoms): 958 s on 16 vCPUs (AMD EPYC).", "r²SCAN+rVV10 energy and dipole of the stack in VASP, on 4×4 k-points (21 atoms): 304 s on 16 vCPUs (AMD EPYC).", "r²SCAN+rVV10 energy and dipole of the stack's lower sheet in VASP, on 4×4 k-points (9 atoms): 200 s on 16 vCPUs (AMD EPYC).", "r²SCAN+rVV10 energy and dipole of the stack's upper sheet in VASP, on 4×4 k-points (12 atoms): 212 s on 16 vCPUs (Intel Xeon)."]}